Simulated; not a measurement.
{"formula": "Sr3Fe2O5Cl2", "space_group": "I4/mmm", "property": "magnetocrystalline anisotropy and orbital moments", "method": {"name": "r²SCAN with spin–orbit coupling, in the projected form, by second variation", "program": "dft", "known_error": "On insulators with first-row d³ or high-spin d⁵ ions in our tests, it missed the measured anisotropy by up to 0.35 meV per magnetic atom. On eight of those in the DFT code, second variation missed by up to 0.13 meV, which was half of that crystal's measured value, and gave the wrong sign for one with a tiny anisotropy. r²SCAN has no unique form for spins that can tilt. On 60 random magnets with small cells, in the DFT code but with older PAW data and coarser k-meshes, the spin–orbit part in its multicollinear form, which we trust less, differed from the projected form's by a median of 21%, and had the other sign for 6. In the projected form, second variation came within 10% of self-consistent runs for 56 of the 58 of those that had both."}, "notes": ["Spin–orbit coupling is added to the collinear state by second variation. In r²SCAN the spin moments within atomic spheres are Fe ±3.61 μB. This calculation leaves out the U, so its moments and gap differ from the ground state's. Without spin–orbit coupling, and on a rough k-mesh, the gap is about 1.8 eV.", "The anisotropy is for 0 K, and includes the dipolar energy. We haven't tested the orbital moments against measurements.", "The remaining notes are on the crystal's structure and ground state.", "In our tests on oxides, the gap in r²SCAN with a U missed measured ones by 0.5 eV on average, and was about as often too wide as too narrow.", "r²SCAN+U can choose the wrong magnetic order, or give one to a crystal that really has none."], "caution": "Some of these results are doubtful; see the notes after them.", "values": {"anisotropy_constant_MJ_per_m3": -0.26, "anisotropy_energy_meV_per_magnetic_atom": -0.15, "easy_plane_at_right_angles_to": "c", "direction_is_clear_of_the_known_error": false, "orbital_moments_μB": {"spins along c": {"Fe": 0.018}, "spins along [1 −1 0]": {"Fe": 0.018}}}, "structure": {"cell": {"a": 3.953, "c": 23.923}, "sites": [["Sr", "2a", 0, 0, 0], ["Sr", "4e", 0, 0, 0.1559], ["Fe", "4e", 0, 0, 0.4215], ["O", "2b", 0, 0, 0.5], ["O", "8g", 0, 0.5, 0.0894], ["Cl", "4e", 0, 0, 0.2959]], "relaxed_in": "r²SCAN+U (U = 2.5 eV on Fe)", "starting_structure": "a measured one from the Crystallography Open Database"}, "measured": ["The measured direction of the moments is in the basal plane, down to 17 K, by neutron diffraction, on a powder (Knee et al., Solid State Sciences, 2004).", "A measured direction is that of the real order, which may not be the calculated one, and can change with temperature."], "ground_state": {"method": "r²SCAN+U", "program": "dft", "energy_above_hull_meV_per_atom": 0, "magnetic_order": "antiferromagnetic"}, "notes_on_the_results": {"notes": ["In the calculated order, spins are opposed in all of the Fe–Fe pairs at 3.76 Å and in all at 3.95 Å. The real crystal's pattern can be another.", "The spins come out lying in the plane at right angles to c. Along c they cost 0.153 meV per magnetic atom more, so K = −0.262 MJ/m³. In our tests on insulators semilocal functionals have missed by as much as this K, so which direction is easiest is in some doubt. The order has less symmetry than the crystal, and this is for the domain whose spins are reversed by the shortest step along [1 −1 1] and kept by that along [111].", "In meV per magnetic atom, the energy along [1 −1 0] less that along c is made of −0.163 from spin–orbit coupling in second variation and +0.010 from the dipolar fields between the atoms (without a sample's shape). Half the change in each element's spin–orbit energy is Sr −0.005, Fe −0.170, O +0.011, Cl +0.000. That splits what two elements cause together equally between them, and would add up to the first part if second order were exact.", "Orbital moments are means over a site's atoms, projected on orthogonalised (Löwdin) atomic orbitals, in second variation, and positive where parallel to the atom's spin.", "The dipolar part is summed over the spin density of the run without spin–orbit coupling. It leaves out each atom's field on itself, taking an atom to be all the points that lie nearest to it. With touching spheres as the atoms, it would be +0.020 meV per magnetic atom, in place of +0.010.", "In its projected form, r²SCAN sees the spin density only along the direction that is being tested, so a tilt of the spins away from that direction has no exchange field.", "The finest k-mesh has 256 points, with a smearing of 0.05 eV. The directions are compared by their free energies at that smearing. The PAW data and the cutoff, of 594 eV, are the defaults of the DFT code."]}, "run_times": {"this_property": ["r²SCAN single point (24 atoms, 32 k-points, spin-polarised): 29 s on 4 vCPUs (Intel Xeon).", "NumPy and SciPy, dipolar sum over the spin density: 23 s on 4 vCPUs (Intel Xeon).", "r²SCAN single point with force-theorem magnetic anisotropy, continued from the converged state, 2 runs (24 atoms, 32 k-points, spin-polarised): 99 s and 4.1 min (256-point k-mesh for the non-self-consistent bands) on 4 vCPUs (Intel Xeon).", "Together these used 26 vCPU-minutes."]}}